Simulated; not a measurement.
{"formula": "Ba2BiFeSe5", "space_group": "Pnma", "property": "band gap", "method": {"name": "HSE06, without phonons or spin–orbit coupling, but for the values that name the coupling", "program": "dft", "known_error": "In our tests on 44 magnetic insulators of 3d metals, HSE06 missed the measured gap, mostly an edge of absorption, by 0.7 eV on average, and was usually too wide."}, "notes": ["Whether the gap is direct is judged in the zone of the magnetic cell, which is twice as large as the crystal's primitive cell and folds its bands.", "HSE06 can open a false gap in a magnetic chalcogenide, pnictide or intermetallic compound of V, Cr, Fe, Co or Ni that is really a metal, or make a real gap far too wide: in one of our tests three times the measured one.", "That is with the moments along c, and is only an estimate, since a magnet's band edges may be other states in the two methods.", "The remaining notes are on the crystal's structure and ground state.", "r²SCAN+rVV10 can choose the wrong magnetic order, or give one to a crystal that really has none."], "values": {"band_gap_eV": 1.84, "gap_type": "indirect", "least_direct_gap_eV": 1.89, "band_gap_with_spin_orbit_eV": 1.75}, "structure": {"cell": {"a": 12.631, "b": 9.175, "c": 9.185}, "sites": [["Ba", "8d", 0.1761, 0.0089, 0.1157], ["Bi", "4c", 0.4793, 0.25, 0.9724], ["Fe", "4c", 0.4022, 0.25, 0.3293], ["Se", "4c", 0.0052, 0.25, 0.961], ["Se", "4c", 0.2199, 0.25, 0.3857], ["Se", "4c", 0.2802, 0.25, 0.8709], ["Se", "8d", 0.0585, 0.5386, 0.6851]], "relaxed_in": "r²SCAN+rVV10", "starting_structure": "a calculated one from the Materials Cloud three-dimensional crystals database, as copied in the data set Massive Atomic Diversity"}, "ground_state": {"method": "r²SCAN+rVV10", "program": "dft", "energy_above_hull_meV_per_atom": 0, "band_gap_eV": 1.11, "band_gap_with_spin_orbit_eV": 1.01, "magnetic_order": "antiferromagnetic"}, "notes_on_the_results": {"notes": ["The gap with spin–orbit coupling is HSE06's, less the 0.09 eV that the coupling takes from the gap in r²SCAN+rVV10 on this structure."]}, "run_times": {"this_property": ["HSE06 single point with band energies (72 atoms, 2 k-points, bands at 2 k-points, spin-polarised): 10 min on 32 vCPUs (Intel Xeon)."]}}